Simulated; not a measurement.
{"formula": "KHgMnBr6", "space_group": "P-31c", "property": "electric field gradients and quadrupole couplings", "method": {"name": "r²SCAN+U+rVV10 (U = 1.7 eV on Mn)", "program": "dft", "known_error": "These runs use the DFT code's usual PAW data, as the ground state did."}, "notes": ["The gradients are for atoms at rest. Vzz is the tensor's principal value of largest size. A coupling is the size of eQVzz/h, for the isotope's tabulated quadrupole moment Q (Stone, IAEA, INDC(NDS)-0833, 2021).", "Spin–orbit coupling is left out, which can move the gradients at and beside Hg. In our tests it moved some heavy elements' by next to nothing, and Bi's in Bi₂Se₃ by over half.", "We haven't compared a gradient at Hg with measurement, so the known error doesn't cover it.", "The gradients are those of the magnetic state, whose order, uneven filling of the orbitals or slight distortion can give a site a gradient or an asymmetry that the structure's symmetry forbids. Where it makes a site's atoms differ, the largest is given. An NQR line leaves out the hyperfine field of that order, which would split it.", "The remaining notes are on the crystal's structure and ground state.", "r²SCAN+U+rVV10 can choose the wrong magnetic order, or give one to a crystal that really has none."], "caution": "Some of these results are doubtful; see the notes after them.", "structure": {"cell": {"a": 6.971, "c": 13.8}, "sites": [["K", "2b", 0, 0, 0], ["Hg", "2c", "1/3", "2/3", 0.25], ["Mn", "2d", "2/3", "1/3", 0.25], ["Br", "12i", 0.0205, 0.3857, 0.6366]], "relaxed_in": "r²SCAN+U+rVV10 (U = 1.7 eV on Mn)", "starting_structure": "a calculated one from the Alexandria database"}, "values": {"sites": {"K": {"Vzz_1e21_V_per_m2": -0.4, "asymmetry": 0.0, "isotope": "39K", "quadrupole_coupling_size_MHz": 0.587, "highest_NQR_line_MHz": 0.294}, "Hg": {"Vzz_1e21_V_per_m2": 1.08, "asymmetry": 0.0, "Vzz_axis": "along c", "isotope": "201Hg", "quadrupole_coupling_size_MHz": 10.1, "highest_NQR_line_MHz": 5.06}, "Mn": {"Vzz_1e21_V_per_m2": -0.48, "asymmetry": 0.0, "isotope": "55Mn", "quadrupole_coupling_size_MHz": 3.84, "highest_NQR_line_MHz": 1.15}, "Br": {"Vzz_1e21_V_per_m2": -24.4, "asymmetry": 0.99, "isotope": "79Br", "quadrupole_coupling_size_MHz": 182, "highest_NQR_line_MHz": 105}}}, "ground_state": {"method": "r²SCAN+U+rVV10", "program": "dft", "energy_above_hull_meV_per_atom": 95, "magnetic_order": "ferromagnetic", "kind_of_order_is_decided_in_this_method": false}, "notes_on_the_results": {"notes": ["At K, Mn and Br, a coarser mesh of k-points may change the gradient by up to a quarter, or by 0.04 × 10²¹ V/m² where it is small.", "Where the asymmetry is near 1, Vzz's sign and axis say little.", "The remaining notes are on the crystal's structure and ground state.", "The magnetic order is undecided, since the lowest states are too close to rank with confidence.", "The Mn ions lie on a symmetry axis and, by a rough count from the net moment, may have their d level partly filled. Uniform strains that split it led to no clearly lower state, but no run started from a Jahn–Teller distortion that alternates from ion to ion. So r²SCAN+U+rVV10 could have missed a gap that needs such a distortion, or an order of the orbitals or charges.", "The electrons with a U may settle in several states, and this is the lowest that a search found in this cell.", "The crystal comes out as a metal with its U, which suits insulators: a U favours moments, and an order of charges or orbitals that would open a gap can be missed."]}, "run_times": {"this_property": ["r²SCAN+U+rVV10 single point with electric field gradients (18 atoms, 405 k-points, spin-polarised): 2.5 min on 16 vCPUs (Intel Xeon).", "r²SCAN+U+rVV10 single point with electric field gradients on a coarser k-mesh as a check (18 atoms, 196 k-points, spin-polarised): 1.7 min on 4 vCPUs (Intel Xeon).", "Together these used 46 vCPU-minutes."]}}